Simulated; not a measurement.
{"formula": "Ca2Co2AlC", "space_group": "Immm", "property": "Bader charges", "method": {"name": "r²SCAN, with Bader's analysis of the density", "program": "our DFT code", "known_error": "In our tests on over 100 crystals, our DFT code's and VASP's mean charges of an element differed by 0.01 e in the median, and by about 0.3 e at most, in perchlorates, where our DFT code's match a calculation with all the electrons."}, "notes": ["A Bader charge is not an oxidation state: in a salt it's usually smaller, and in an alloy it also counts how the atoms share the space.", "Our own script averages the atoms' charges, and gives any maximum of the density on a bond between two like atoms of a non-metal or metalloid to those atoms.", "Electrons between the atoms, as in an electride, count as an atom's unless the density has a maximum there.", "The remaining notes are on the crystal's structure and ground state.", "r²SCAN puts the magnetic metals Cr, Fe and Co too low in energy beside many of their compounds, so one that has been made can seem unstable, most of all where that element is among its competing phases.", "r²SCAN can give a metal moments that are too large, or that the real one lacks, and can choose the wrong order."], "values": {"mean_charges_e": {"Ca": 1.39, "Co": -1.23, "Al": 1.12, "C": -1.44}, "mean_basin_volumes_Å3": {"Ca": 14.3, "Co": 24.1, "Al": 15.0, "C": 16.3}}, "structure": {"cell": {"a": 4.056, "b": 6.035, "c": 8.842}, "sites": [["Ca", "4i", 0, 0, 0.3127], ["Co", "4g", 0, 0.2068, 0], ["Al", "2b", 0, 0.5, 0.5], ["C", "2d", 0.5, 0, 0.5]], "relaxed_in": "r²SCAN", "starting_structure": "a calculated one, made by putting other elements into a structure from the Materials Project or the Crystallography Open Database and relaxing it with the learned potential PET-OMat"}, "ground_state": {"method": "r²SCAN", "program": "our DFT code", "energy_above_hull_meV_per_atom": 97, "magnetic_order": "antiferromagnetic"}, "run_times": {"this_property": ["Our DFT code, r²SCAN single point with Bader charges (12 atoms, 384 k-points, spin-polarised): 2.7 min on 16 vCPUs (Intel Xeon)."]}}